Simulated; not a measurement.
{"formula": "HgC2NH2I2", "space_group": "P-1", "property": "spin–orbit splittings at the band edges", "method": {"name": "r²SCAN with spin–orbit coupling", "program": "dft", "known_error": "In our tests on 11 semiconductors with no atom heavier than tellurium, r²SCAN's split-off energies were typically 5% under the measured ones (in Carrier and Wei, arXiv:cond-mat/0403409), while its gaps are usually too narrow, and its spin splittings have had only one test against measurement (Sakano et al., arXiv:1205.3005)."}, "notes": ["The bands, and so the gap, were made self-consistent with spin–orbit coupling, with no atom moved.", "The crystal has an inversion, which with time reversal keeps every level twofold, so no band's spins are split.", "Coordinates of k are in the reciprocal axes of the conventional cell.", "The remaining notes are on the crystal's structure and ground state.", "In a crystal of molecules, the gap in r²SCAN+rVV10 was typically 35 to 45% narrower than by G₀W₀ in our tests.", "With spin–orbit coupling a gap in r²SCAN+rVV10 is usually too narrow, so it needn't be nearer the real one than the gap without."], "values": {"r²SCAN_gap_without_the_coupling_eV": 2.58, "r²SCAN_gap_with_the_coupling_eV": 2.4, "valence_top_at": "near k = (−0.44, 0.48, 0.54)", "conduction_bottom_at": "near k = (0.25, 0.33, −0.33)", "valence_spin_splitting_meV": 0, "valence_spin_splitting_coefficient_α_eV_Å": 0, "conduction_spin_splitting_meV": 0, "conduction_spin_splitting_coefficient_α_eV_Å": 0}, "structure": {"cell": {"a": 6.975, "b": 6.984, "c": 8.396, "alpha": 95.87, "beta": 110.03, "gamma": 112.63}, "sites": [["Hg", "2i", 0.1018, 0.2795, 0.3937], ["C", "2i", 0.3254, 0.8356, 0.006], ["C", "2i", 0.4619, 0.0635, 0.8521], ["N", "2i", 0.289, 0.9, 0.8595], ["H", "2i", 0.1832, 0.702, 0.0107], ["H", "2i", 0.4316, 0.1145, 0.7319], ["I", "2i", 0.0528, 0.7614, 0.3551], ["I", "2i", 0.3479, 0.3647, 0.2072]], "relaxed_in": "r²SCAN+rVV10", "starting_structure": "a measured one from the Crystallography Open Database"}, "ground_state": {"method": "r²SCAN+rVV10", "program": "dft", "energy_above_hull_meV_per_atom": 188, "magnetic_order": "none"}, "notes_on_the_results": {"notes": ["Without the coupling, the valence edge at the zone-boundary point k = (−0.5, 0.5, 0.5) has three levels within 318 meV. With it, the second pair of levels there lies 144 meV lower than the first, and the third 570 meV lower. The closest fit to one threefold level has a split-off energy of 449 meV. That doesn't count as a value, since levels so far apart may be unrelated, and fit by chance.", "Without the coupling, the conduction edge isn't a threefold level that lies clear of the other bands, so it gets no split-off energy."]}, "run_times": {"this_property": ["r²SCAN single point (16 atoms, 36 k-points): 17 s on 4 vCPUs (Intel Xeon).", "r²SCAN single point (16 atoms, 144 k-points): 10 s on 16 vCPUs (AMD EPYC).", "r²SCAN single point with band energies, 3 runs (16 atoms, 36 k-points): from 8 s (bands at 45 k-points) to 14 s (bands at 126 k-points) on 16 vCPUs (AMD EPYC), summing to 35 s.", "r²SCAN+SOC single point with band energies (16 atoms, 36 k-points, with a search for the band edges over many further k-points): 18 s on 16 vCPUs (AMD EPYC).", "Together these used 18 vCPU-minutes."]}}